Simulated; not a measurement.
{"formula": "CoO", "space_group": "P6_3mc", "property": "vacancy", "of": {"defect": "Co vacancy", "charge": 0}, "method": {"name": "r²SCAN+U (U = 2.3 eV on Co) supercell, relaxed in a fixed cell", "program": "dft", "known_error": ""}, "notes": ["It is in an antiferromagnetic supercell of 64 atoms that repeats every 10.1 Å.", "With a U, the energy of elemental Co has a shift that is fitted to measured formation enthalpies.", "In the compound the chemical potential of Co is at most its element's, and wherever it is lower, the vacancy costs less by as much.", "Only the neutral defect was calculated, though in a crystal with a gap a charged one may cost less.", "The remaining notes are on the crystal's structure and ground state.", "A non-collinear magnetic order, of which none was calculated, may be lower.", "In our tests on oxides, the gap in r²SCAN with a U missed measured ones by 0.5 eV on average, and was about as often too wide as too narrow.", "r²SCAN+U can choose the wrong magnetic order, or give one to a crystal that really has none."], "caution": "The crystal's structure or ground state is in some doubt; see the notes after the results.", "values": {"formation_energy_with_its_atom_put_in_its_element_eV": 3.31, "element_as": "Co's fitted energy", "change_of_net_moment_muB": 5.0}, "structure": {"cell": {"a": 3.246, "c": 5.233}, "sites": [["Co", "2b", "1/3", "2/3", 0], ["O", "2b", "1/3", "2/3", 0.3799]], "relaxed_in": "r²SCAN+U (U = 2.3 eV on Co)", "starting_structure": "a calculated one from the Materials Project"}, "ground_state": {"method": "r²SCAN+U", "program": "dft", "energy_above_hull_meV_per_atom": 0, "magnetic_order": "antiferromagnetic"}, "notes_on_the_results": {"notes": ["Relaxing moves the nearest atoms: 4 O by 0.21 to 0.31 Å outwards.", "The crystal's gap in r²SCAN+U is 1.33 eV, and the vacancy leaves 1.0 empty states in it, about 0.7 eV above the valence band, and 1.0 empty states about 0.3 eV above the valence band. Its filled levels lie up to about 0.1 eV above the valence band.", "If Co's charge in the crystal is +2, as was assumed, its vacancy leaves two holes. A U can hold them on single atoms, so relaxations were started with them on chosen atoms, and with none chosen. In the lowest, they go partly to 2 Co at 3.2 Å from the empty site. The moment within those atoms' spheres is 2.6 to 2.7 μB, against 2.5 in the crystal. Of the four starts, two ended in that state. The start on 2 Co at 3.2 Å ended with them partly on 2 Co at 3.2 Å, 0.09 eV higher, and with a net moment of 3.0 μB in the cell against the lowest's 5.0. The start on 1 Co at 3.2 Å and 1 Co at 4.6 Å ended with them partly on 1 Co at 3.2 Å, 0.06 eV higher, and with a net moment of 3.0 μB in the cell against the lowest's 5.0. No start put a lone hole on a single anion. Other placements may be lower.", "A learned potential (PET-OMat) gave DFT its first guess. It also pushed the atoms around this vacancy to look for other minima, and the lowest that it reached in that way led DFT to the same energy as another starting structure. Two further starting structures for DFT had a new bond between two of the vacancy's anions. Those gave no clearly lower form.", "The remaining notes are on the crystal's structure and ground state.", "The lowest calculated mixture of competing phases rests on the fitted energy of Co, with which that metal's compounds are usually off by 0.1 eV for each of its atoms, and seldom by over 0.3. Alloys and other metal-rich compounds of Co are left out in r²SCAN+U, and one of them might lower the mixture."]}, "run_times": {"this_property": ["The learned potential PET-OMat, relaxations of a supercell with a vacancy (63 atoms, 1 defect position): 42 s on 16 vCPUs (AMD EPYC).", "r²SCAN+U relaxation in a fixed cell, 15 runs (2×2×2 k-mesh, spin-polarised): from 62 s (64 atoms, 4 steps) to 6.8 min (63 atoms, 31 steps) on 16 vCPUs (AMD EPYC), summing to 52 min.", "r²SCAN+U single point, 2 runs (16 atoms, spin-polarised): 13 s (32 k-points) and 24 s (108 k-points) on 4 vCPUs (AMD EPYC).", "r²SCAN+U single point (63 atoms, 3×3×3 k-mesh, spin-polarised): 2.3 min on 16 vCPUs (AMD EPYC).", "Together these used 15 vCPU-hours.", "Its runs, timed or not, include those on the perfect crystal, but not any shared ones behind its element's energy."]}}